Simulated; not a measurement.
{"formula": "Na2[B(OH)4]Cl", "space_group": "P4/nmm", "property": "Bader charges", "method": {"name": "r²SCAN, with Bader's analysis of the density", "program": "our DFT code", "known_error": "In our tests on over 100 crystals, our DFT code's and VASP's mean charges of an element differed by 0.01 e in the median, and by about 0.3 e at most, in perchlorates, where our DFT code's match a calculation with all the electrons."}, "notes": ["A Bader charge is not an oxidation state: in a salt it's usually smaller, and in an alloy it also counts how the atoms share the space.", "Our own script averages the atoms' charges, and gives any maximum of the density on a bond between two like atoms of a non-metal or metalloid to those atoms.", "The remaining notes are on the crystal's structure and ground state.", "The gap in r²SCAN is typically 20 to 30% too narrow, by our tests."], "structure": {"origin_choice": 2, "cell": {"a": 7.222, "c": 4.799}, "sites": [["Na", "4d", 0, 0, 0], ["H", "8i", 0.25, 0.0195, 0.4348], ["B", "2b", 0.75, 0.25, 0.5], ["O", "8i", 0.25, 0.5871, 0.3125], ["Cl", "2c", 0.25, 0.25, 0.7627]], "relaxed_in": "r²SCAN", "starting_structure": "a measured one from the Crystallography Open Database"}, "values": {"mean_charges_e": {"Na": 0.89, "H": 0.57, "B": 2.43, "O": -1.42, "Cl": -0.8}, "mean_basin_volumes_Å3": {"Na": 8.7, "H": 2.3, "B": 1.2, "O": 16.6, "Cl": 31.0}}, "ground_state": {"method": "r²SCAN", "program": "our DFT code", "energy_above_hull_meV_per_atom": 0, "magnetic_order": "none"}, "run_times": {"this_property": ["Our DFT code, r²SCAN single point with Bader charges (24 atoms, 144 k-points): 33 s on 4 vCPUs (AMD EPYC)."]}}